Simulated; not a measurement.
{"formula": "SrPd2Al9", "space_group": "I4_1/amd", "property": "electric field gradients and quadrupole couplings", "method": {"name": "r²SCAN", "program": "our DFT code", "known_error": "In our tests on 74 crystals, 83 quadrupole couplings of various elements lay typically 10% from the measured ones, and within 25% four times in five, though small ones can be far off."}, "notes": ["The gradients are for atoms at rest. Vzz is the tensor's principal value of largest size. A coupling is the size of eQVzz/h, for the isotope's tabulated quadrupole moment Q (Stone, IAEA, INDC(NDS)-0833, 2021). A site's number counts its element's sites in the structure's order.", "The gradient at Pd is what is left of large parts that cancel. In our repeats of gradients over 0.3 × 10²¹ V/m² that passed our other checks, our DFT code's and VASP's sizes differed by over a quarter at 3 of 36 sites of Pd and 12 of 55 of Pt."], "caution": "Some of these results are doubtful; see the notes after them.", "values": {"sites": {"Sr": {"Vzz_1e21_V_per_m2": -0.79, "asymmetry": 0.0, "isotope": "87Sr", "quadrupole_coupling_size_MHz": 5.85, "highest_NQR_line_MHz": 0.975}, "Pd": {"Vzz_1e21_V_per_m2": 1.66, "asymmetry": 0.85, "isotope": "105Pd", "quadrupole_coupling_size_MHz": 26.5, "highest_NQR_line_MHz": 7.18}, "Al1": {"Vzz_1e21_V_per_m2": -0.17, "asymmetry": 0.0, "Vzz_axis": "along c", "isotope": "27Al", "quadrupole_coupling_size_MHz": 0.611, "highest_NQR_line_MHz": 0.183}, "Al2": {"Vzz_1e21_V_per_m2": -1.01, "asymmetry": 0.85, "Vzz_axis": "at 39° to its shortest bond (to Pd)", "isotope": "27Al", "quadrupole_coupling_size_MHz": 3.57, "highest_NQR_line_MHz": 0.969}}}, "structure": {"origin_choice": 2, "cell": {"a": 10.784, "c": 7.174}, "sites": [["Sr", "4a", 0, 0.75, 0.125], ["Pd", "8d", 0, 0, 0.5], ["Al", "4b", 0, 0.25, 0.375], ["Al", "32i", 0.1228, 0.0478, 0.1847]], "relaxed_in": "r²SCAN", "starting_structure": "a calculated one from the Alexandria database"}, "ground_state": {"method": "r²SCAN", "program": "our DFT code", "energy_above_hull_meV_per_atom": 22, "magnetic_order": "none"}, "notes_on_the_results": {"notes": ["By Löwdin's projections, Al1's p orbital along the axis of Vzz holds 0.74 electrons, and the two across it 0.70 each on average; Al2's p orbital along the axis of Vzz holds 0.77 electrons, and the two across it 0.71 each on average. These counts move charge from anions to cations, so they compare only between sites with like neighbours, and to about 0.03 electron. In our tests an imbalance of under 0.2 electron followed the gradient poorly.", "At Sr and Pd, a coarser mesh of k-points may change the gradient by up to a quarter, or by 0.04 × 10²¹ V/m² where it is small.", "Where the asymmetry is near 1, Vzz's sign and axis say little."]}, "run_times": {"this_property": ["Our DFT code, r²SCAN single point with electric field gradients, 2 runs (24 atoms): 9 s (256 k-points) and 14 s (500 k-points) on 16 vCPUs (AMD EPYC).", "Our DFT code, r²SCAN single point (24 atoms, 256 k-points): 14 s on 16 vCPUs (AMD EPYC).", "Together these used 9.9 vCPU-minutes."]}}